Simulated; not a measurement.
{"formula": "LiZnBO3", "space_group": "P-1", "property": "Bader charges", "method": {"name": "r²SCAN, with Bader's analysis of the density", "program": "our DFT code", "known_error": "In our tests on over 100 crystals, our DFT code's and VASP's mean charges of an element differed by 0.01 e in the median, and by about 0.3 e at most, in perchlorates, where our DFT code's match a calculation with all the electrons."}, "notes": ["Sites are numbered by element in the order of the structure's list, and are given only where an element's atoms differ by 0.05 e or more.", "A Bader charge is not an oxidation state: in a salt it's usually smaller, and in an alloy it also counts how the atoms share the space.", "Our own script averages the atoms' charges, and gives any maximum of the density on a bond between two like atoms of a non-metal or metalloid to those atoms.", "The remaining notes are on the crystal's structure and ground state.", "The gap in r²SCAN is typically 20 to 30% too narrow, by our tests."], "structure": {"cell": {"a": 5.06, "b": 6.006, "c": 7.989, "alpha": 103.46, "beta": 89.96, "gamma": 90.47}, "sites": [["Li", "2i", 0.1733, 0.2723, 0.1029], ["Li", "2i", 0.1774, 0.9693, 0.7738], ["Zn", "2i", 0.322, 0.1551, 0.4204], ["Zn", "2i", 0.3426, 0.4618, 0.7829], ["B", "2i", 0.1737, 0.6641, 0.4133], ["B", "2i", 0.3341, 0.8368, 0.0759], ["O", "2i", 0.0983, 0.3253, 0.5988], ["O", "2i", 0.2007, 0.9965, 0.1973], ["O", "2i", 0.2004, 0.7343, 0.9273], ["O", "2i", 0.3, 0.8345, 0.5346], ["O", "2i", 0.3064, 0.4901, 0.3045], ["O", "2i", 0.4034, 0.2128, 0.9025]], "relaxed_in": "r²SCAN", "starting_structure": "a calculated one from the Materials Cloud three-dimensional crystals database, as copied in the data set Massive Atomic Diversity"}, "values": {"mean_charges_e": {"Li": 0.9, "Zn": 1.34, "B": 2.42, "O": -1.55}, "charges_of_unlike_sites_e": {"O1": -1.49, "O2": -1.57, "O3": -1.57, "O4": -1.54, "O5": -1.55, "O6": -1.6}, "mean_basin_volumes_Å3": {"Li": 3.0, "Zn": 10.3, "B": 1.5, "O": 14.8}}, "ground_state": {"method": "r²SCAN", "program": "our DFT code", "energy_above_hull_meV_per_atom": 0, "magnetic_order": "none"}, "run_times": {"this_property": ["Our DFT code, r²SCAN single point with Bader charges (24 atoms, 160 k-points): 20 s on 16 vCPUs (AMD EPYC)."]}}